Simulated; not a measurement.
{"formula": "Rb2KGdI6", "space_group": "C2", "property": "electric field gradients and quadrupole couplings", "method": {"name": "r²SCAN+rVV10", "program": "dft", "known_error": "In our tests on 74 crystals, none a known magnet or with a U, 83 quadrupole couplings lay typically 10% from the measured ones, but small ones can be far off, and in four salts with nearly degenerate d orbitals Fe's Mössbauer splittings were mostly 1.6 to 3 times too large."}, "notes": ["The gradients are for atoms at rest. Vzz is the tensor's principal value of largest size. A coupling is the size of eQVzz/h, for the isotope's tabulated quadrupole moment Q (Stone, IAEA, INDC(NDS)-0833, 2021). A site's number counts its element's sites in the structure's order.", "Spin–orbit coupling is left out, which can move the gradients at and beside Gd and I. In our tests it moved some heavy elements' by next to nothing, and Bi's in Bi₂Se₃ by over half.", "The gradient at Gd is less sure than the known error says: in our tests on three metals, Gd's was 0.4 to 1.6 times the measured one.", "The gradients are those of the magnetic state, whose order, uneven filling of the orbitals or slight distortion can give a site a gradient or an asymmetry that the structure's symmetry forbids. Where it makes a site's atoms differ, the largest is given. An NQR line leaves out the hyperfine field of that order, which would split it.", "The remaining notes are on the crystal's structure and ground state.", "The gap of a halide in r²SCAN+rVV10 is typically 25 to 35% too narrow, by our tests.", "With spin–orbit coupling a gap in r²SCAN+rVV10 is usually too narrow, so it needn't be nearer the real one than the gap without.", "r²SCAN+rVV10 can choose the wrong magnetic order, or give one to a crystal that really has none."], "caution": "The crystal's structure or ground state is in some doubt; see the notes after the results.", "values": {"sites": {"Rb1": {"Vzz_1e21_V_per_m2": 1.78, "asymmetry": 0.36, "isotope": "87Rb", "quadrupole_coupling_size_MHz": 5.74, "highest_NQR_line_MHz": 2.93}, "Rb2": {"Vzz_1e21_V_per_m2": 1.54, "asymmetry": 0.18, "isotope": "87Rb", "quadrupole_coupling_size_MHz": 4.98, "highest_NQR_line_MHz": 2.5}, "K": {"Vzz_1e21_V_per_m2": 0.69, "asymmetry": 0.34, "isotope": "39K", "quadrupole_coupling_size_MHz": 1.01, "highest_NQR_line_MHz": 0.516}, "Gd": {"Vzz_1e21_V_per_m2": -2.47, "asymmetry": 0.77, "isotope": "155Gd", "quadrupole_coupling_size_MHz": 75.9, "highest_NQR_line_MHz": 41.6}, "I1": {"Vzz_1e21_V_per_m2": 11.0, "asymmetry": 0.62, "Vzz_axis": "towards a neighbouring Gd", "isotope": "127I", "quadrupole_coupling_size_MHz": 182, "highest_NQR_line_MHz": 51.4}, "I2": {"Vzz_1e21_V_per_m2": 11.4, "asymmetry": 0.5, "Vzz_axis": "towards a neighbouring Gd", "isotope": "127I", "quadrupole_coupling_size_MHz": 190, "highest_NQR_line_MHz": 54.5}, "I3": {"Vzz_1e21_V_per_m2": 16.1, "asymmetry": 0.03, "Vzz_axis": "towards a neighbouring Gd", "isotope": "127I", "quadrupole_coupling_size_MHz": 268, "highest_NQR_line_MHz": 80.4}}}, "structure": {"cell": {"a": 8.869, "b": 14.78, "c": 8.007, "beta": 112.22}, "sites": [["Rb", "2a", 0, 0, 0], ["Rb", "2a", 0, 0.3247, 0], ["K", "2b", 0, 0.8459, 0.5], ["Gd", "2a", 0, 0.6588, 0], ["I", "4c", 0.1962, 0.6604, 0.7573], ["I", "4c", 0.2268, 0.8048, 0.2409], ["I", "4c", 0.2294, 0.5154, 0.2475]], "relaxed_in": "r²SCAN+rVV10", "starting_structure": "a calculated one, made by putting other elements into a structure from the Materials Project or the Crystallography Open Database and relaxing it with the learned potential PET-OMat"}, "ground_state": {"method": "r²SCAN+rVV10", "program": "dft", "energy_above_hull_meV_per_atom": 57, "magnetic_order": "ferromagnetic", "kind_of_order_is_decided_in_this_method": false}, "notes_on_the_results": {"notes": ["By Löwdin's projections, I1's p orbital along the axis of Vzz holds 1.77 electrons, and the two across it 1.88 each on average; I2's p orbital along the axis of Vzz holds 1.77 electrons, and the two across it 1.88 each on average; I3's p orbital along the axis of Vzz holds 1.77 electrons, and the two across it 1.89 each on average. These counts move charge from anions to cations, so they compare only between sites with like neighbours, and to about 0.03 electron. In our tests an imbalance of under 0.2 electron followed the gradient poorly.", "The remaining notes are on the crystal's structure and ground state.", "The magnetic order is undecided, since the lowest states are too close to rank with confidence. The spins lie 8.0 Å or more apart and hardly couple, so they would be paramagnetic at all but the lowest temperatures."]}, "run_times": {"this_property": ["r²SCAN+rVV10 single point with electric field gradients (10 atoms, 100 k-points, spin-polarised): 1.8 min on 16 vCPUs (Intel Xeon).", "r²SCAN+rVV10 single point (10 atoms, 100 k-points, spin-polarised): 2.3 min on 16 vCPUs (Intel Xeon).", "Together these used 65 vCPU-minutes."]}}